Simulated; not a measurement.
{"property": "migration barrier, by several methods", "host": "SiC", "host_structure": "3C", "defect": "interstitial Sn", "charge": 4, "unpaired_electrons": 0, "definition": "The highest point of the lowest path that was found on which the guest can travel without end in at least one direction, counted from the defect's lowest form (a form is a relaxed local minimum), at a fixed charge and spin. As for diffusion in equilibrium, the path needn't pass through that form, though a guest that starts there has to get out of it first. The guest may take a host atom's site while that atom stays beside it (within 3.3 Å for the lowest form, unless the path has a lower one, and about 4.7 Å on the way, or 0.3 Å more in the larger cell). It leaves out the energy to form the defect, and any trapping at others. That path is r²SCAN's, for travel in all three dimensions. A rough first look in r²SCAN tried the charges +4, +2 and 0, and set aside 0, for which it had no lowest form that held its carriers. This one was taken as the lowest of the rest over part of the gap. It needn't be the stable one at a given Fermi level.", "in_every_method": "The structures are r²SCAN's, in fixed supercells on the host's r²SCAN lattice, and the other methods' values are at those. A method shares the doubts of those that it builds on. There is no zero-point, thermal or spin–orbit term, and the two functionals have no added dispersion term. The values are for supercells with no spin polarisation, and a state with opposite moments on two parts of the defect can be lower. A charged cell has a uniform background, and no correction, which would nearly cancel in a barrier.", "check_against_measurements": "Only the two functionals were set against measurements of anything like this defect. The search can miss a lower form or path, which no later method would mend, and a measured barrier can include trapping or be along a harder direction.", "methods": [{"method": "r²SCAN", "program": "dft", "how": "Plane-wave PAW DFT, on the host's r²SCAN lattice, with the supercell fixed and all atoms free. Forms were relaxed from many starts and joined by climbing-image elastic bands, in r²SCAN at 420 eV, in 128 sites with one mean-value k-point. The search then went on from its low forms and hops in 250 sites with one mean-value k-point. In all it took 110 relaxations and 64 bands in r²SCAN. r²SCAN's barrier is from single points on the deciding structures, at 520 eV with 2×2×2 k-points. Those runs were made earlier, and aren't among the times below.", "known_error": "It missed 10 loosely measured barriers of interstitials, most in nitrides, by 0.43 eV on average (at worst 1.15 too low).", "barrier_eV": 4.88}, {"method": "HSE06", "program": "dft", "how": "r²SCAN's value, plus the change from r²SCAN to HSE06 in self-consistent single points, in 128 sites at 520 eV with one mean-value k-point.", "known_error": "With its own structures it did about as well as r²SCAN on those.", "barrier_eV": 5.0}, {"method": "RPA+ on r²SCAN's orbitals", "program": "dft", "how": "r²SCAN's value, plus the change from r²SCAN to exact exchange with random-phase correlation and a local short-range correction, evaluated once on r²SCAN's orbitals. That is for the whole cell of 128 sites at 500 eV, without the cores' correlation, at the one k-point (½, ½, 0).", "known_error": "It wasn't checked on this sort of defect, and was no nearer than r²SCAN to other guests' measured barriers. Another k-point moved its change by up to 0.24 eV in a test with a small gap, and by 0.03 or less in four others.", "barrier_eV": 4.83, "each_run_with_its_scf": ["21.8 minutes on 32 vCPUs, with 24 GiB", "23.8 minutes on 32 vCPUs, with 24 GiB"]}, {"method": "RPA+ on HSE06's orbitals", "program": "dft", "how": "HSE06's value, plus the change from HSE06 to exact exchange with random-phase correlation and a local short-range correction, evaluated once on HSE06's orbitals. That is for the whole cell of 128 sites at 500 eV, without the cores' correlation, at the one k-point (½, ½, 0).", "known_error": "It wasn't checked on this sort of defect, and was no nearer than r²SCAN to other guests' measured barriers. Other k-points moved its change by up to 0.05 eV in five hops in Si and Ge.", "barrier_eV": 4.84, "each_run_with_its_scf": ["27.2 minutes on 32 vCPUs, with 38 GiB", "27.6 minutes on 32 vCPUs, with 38 GiB"]}, {"method": "CCSD(T) embedded in RPA+", "program": "dft", "how": "The value in RPA+ on HSE06's orbitals, plus the change when coupled cluster with singles, doubles and perturbative triples replaces it for 74 electrons on and around 1 Sn, 1 Si and 8 C, in the same cell and at the same k-point. It keeps about 8 to 11 virtual natural orbitals for each occupied one, with an MP2 correction for more. The rest of the crystal stays in RPA+.", "known_error": "It wasn't checked on this sort of defect, and was no nearer than r²SCAN to other guests' measured barriers. A larger region or more virtual orbitals moved it by up to 0.03 eV in five simple closed-shell hops.", "barrier_eV": 4.94, "each_run_with_its_scf_and_rpa": ["77.0 minutes on 60 vCPUs, with 54 GiB", "50.8 minutes on 60 vCPUs, with 54 GiB"]}], "warnings_in_those_runs": {"correlation_precision": "With these settings, the correlated method runs partly below double precision."}, "structures": {"about": "r²SCAN's places in the smaller cell, in Å, of the atoms near the change, at the minimum and then at the saddle, where like atoms are paired by nearness. The saddle needn't lie beside the minimum, so the arrows needn't show a single hop, and an atom's periodic image may be nearer to the guest than the place that is shown. A star marks CCSD(T)'s region.", "unit_cell_ang": [[4.356, 0.0, 0.0], [0.0, 4.356, 0.0], [0.0, 0.0, 4.356]], "supercell_ang": [[0.0, 8.713, 8.713], [8.713, 0.0, 8.713], [8.713, 8.713, 0.0]], "atoms": ["Sn* 0.00 0.00 0.00 → -0.06 -0.06 1.37", "Si* 2.18 2.18 -2.19 → 0.48 0.48 -0.93", "C* 1.19 -1.22 -1.19 → 1.19 -1.12 -1.17", "C* -1.22 1.18 -1.19 → -1.12 1.19 -1.17", "C* 3.25 1.14 -1.14 → 3.33 1.11 -1.14", "C* 1.14 3.25 -1.14 → 1.12 3.33 -1.14", "C* 1.13 1.13 -3.25 → 1.09 1.09 -3.19", "C* 3.24 3.24 -3.25 → 3.30 3.30 -3.29", "C* -1.19 -1.20 1.19 → -1.43 -1.43 1.33", "C* 1.19 1.19 1.22 → 1.33 1.33 1.10", "C -1.08 1.10 3.25 → -1.05 1.07 3.17", "C 1.10 -1.08 3.25 → 1.07 -1.05 3.17", "Si 2.22 -0.21 -2.23 → 2.36 -0.01 -2.27", "Si -0.21 2.22 -2.23 → -0.01 2.36 -2.27", "Si 2.23 2.23 0.20 → 2.32 2.32 -0.12", "Si 4.58 2.20 -2.20 → 4.42 2.22 -2.24", "Si 2.20 4.58 -2.20 → 2.22 4.42 -2.24", "Si 2.19 2.19 -4.58 → 2.21 2.21 -4.36", "Si -2.20 0.00 2.19 → -2.43 -0.06 2.25", "Si 0.00 -2.20 2.19 → -0.06 -2.43 2.25", "Si 0.01 2.22 2.22 → 0.05 2.41 2.20", "Si 2.23 0.01 2.22 → 2.41 0.05 2.20", "Si 0.01 -2.22 -2.23 → 0.00 -2.19 -2.22", "Si -2.22 0.01 -2.23 → -2.19 0.00 -2.22", "Si 0.02 0.02 4.34 → 0.01 0.01 4.38", "Si -2.20 -2.20 -0.01 → -2.25 -2.26 -0.07", "Si -2.22 2.22 -0.01 → -2.19 2.21 0.02", "Si 2.22 -2.22 -0.01 → 2.22 -2.19 0.02", "C -1.07 -1.07 -3.27 → -1.08 -1.08 -3.27"]}, "run_times": ["r²SCAN single point, in the DFT code, 2 runs (129 atoms): 9 to 11 s each on 16 vCPUs (AMD EPYC).", "HSE06 single point, in the DFT code, 2 runs (129 atoms): 49 s each on 16 vCPUs (AMD EPYC).", "RPA+ single point on r²SCAN's orbitals, in the DFT code, 2 runs (129 atoms): 1,309 to 1,431 s each on 32 vCPUs (AMD EPYC).", "RPA+ single point on HSE06's orbitals, in the DFT code, 2 runs (129 atoms): 1,633 to 1,656 s each on 32 vCPUs (AMD EPYC).", "CCSD(T) within RPA+ single point on HSE06's orbitals, in the DFT code, with no result, 2 runs (129 atoms): 2,757 s each on 32 vCPUs (AMD EPYC).", "CCSD(T) within RPA+ single point on HSE06's orbitals, in the DFT code, 2 runs (129 atoms): 3,051 to 4,623 s each on 60 vCPUs (AMD EPYC, Intel Xeon)."]}